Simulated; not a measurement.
{"formula": "Ca3Sc2(SeO3)6", "space_group": "R-3c", "property": "spin–orbit splittings at the band edges", "method": {"name": "r²SCAN with spin–orbit coupling", "program": "dft", "known_error": "In our tests on 11 semiconductors with no atom heavier than tellurium, r²SCAN's split-off energies were typically 5% under the measured ones (in Carrier and Wei, arXiv:cond-mat/0403409), while its gaps are usually too narrow, and its spin splittings have had only one test against measurement (Sakano et al., arXiv:1205.3005)."}, "notes": ["The bands, and so the gap, were made self-consistent with spin–orbit coupling, with no atom moved.", "The crystal has an inversion, which with time reversal keeps every level twofold, so no band's spins are split.", "The remaining notes are on the crystal's structure and ground state.", "The gap in r²SCAN is typically 20 to 30% too narrow, by our tests."], "structure": {"cell": {"a": 8.612, "c": 40.181}, "sites": [["Ca", "18e", 0.4117, 0, 0.25], ["Sc", "6a", 0, 0, 0.25], ["Sc", "6b", 0, 0, 0], ["Se", "36f", 0.0146, 0.3013, 0.8022], ["O", "36f", 0.0643, 0.232, 0.3925], ["O", "36f", 0.0688, 0.2184, 0.0316], ["O", "36f", 0.1018, 0.2264, 0.2184]], "relaxed_in": "r²SCAN", "starting_structure": "a guess, made by putting other elements into another crystal's structure, and relaxing or resizing it with learned potentials"}, "values": {"r²SCAN_gap_without_the_coupling_eV": 4.35, "r²SCAN_gap_with_the_coupling_eV": 4.35, "valence_top_at": "Γ", "conduction_bottom_at": "Γ", "valence_spin_splitting_meV": 0, "valence_spin_splitting_coefficient_α_eV_Å": 0, "conduction_spin_splitting_meV": 0, "conduction_spin_splitting_coefficient_α_eV_Å": 0}, "ground_state": {"method": "r²SCAN", "program": "dft", "energy_above_hull_meV_per_atom": 0, "magnetic_order": "none"}, "notes_on_the_results": {"notes": ["Without the coupling, neither edge is a threefold level that lies clear of the other bands, so no split-off energy is given."]}, "run_times": {"this_property": ["r²SCAN+SOC single point with band energies (58 atoms, 16 k-points, with a search for the band edges over many further k-points): 51 s on 16 vCPUs (AMD EPYC)."]}}